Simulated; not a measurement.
{"formula": "SrSnS3", "space_group": "Pnma", "property": "Seebeck coefficient against doping and temperature", "of": {"carriers": "holes"}, "method": {"name": "Boltzmann equation at a constant relaxation time, on r²SCAN's bands with spin–orbit coupling", "program": "The DFT code and BoltzTraP2 26.3.1", "known_error": "In our only tests with gaps over 1 eV in r²SCAN, on three oxides and TiCoSb, whose gaps reach 2.2 eV, it fell short of all 14 measured coefficients, typically by a third. Our checks add no k-points between the lines that a note describes, so a value can occasionally be off by several times what they show, above all where many bands cross near an edge, as in a supercell."}, "notes": ["Each mass is that of one parabolic band with as many holes and the same conductivity or Seebeck coefficient. Those are of the holes alone, and count the undoped crystal's own among them.", "While one sign of carrier conducts, the coefficient depends on how the relaxation time changes with energy, and not on its length. The second set of values has scattering in proportion to the density of states, which in doped crystals missed measurements by more, nearly always falling short, and sometimes had the wrong sign.", "The highest power factor is sought among the dopings of 10¹⁷ to 10²¹ per cm³ that give the coefficient the carriers' own sign, and leave the Fermi level within 0.5 eV of the gap.", "Doping only moves the Fermi level in the static crystal's bands, which is crude at 10²¹ per cm³. Phonon drag and polarons are left out, and whether the crystal can be so doped or so heated isn't calculated.", "The remaining notes are on the crystal's structure and ground state.", "The gap in r²SCAN is typically 20 to 30% too narrow, by our tests."], "caution": "Some of these results are doubtful; see the notes after them.", "values": {"net_doping_per_cm3": [1e+18, 1e+19, 1e+20, 1e+21], "seebeck_coefficient_microvolt_per_K": {"300 K": [620, 422, 226, 56], "600 K": [686, 488, 290, 102], "900 K": [578, 524, 328, 136]}, "seebeck_coefficient_with_scattering_by_density_of_states_microvolt_per_K": {"300 K": [595, 398, 206, 40], "600 K": [663, 465, 267, 75], "900 K": [405, 494, 300, 104]}, "seebeck_coefficient_by_axis_microvolt_per_K": {"a": {"300 K": [620, 422, 227, 60], "600 K": [691, 493, 295, 110], "900 K": [688, 531, 334, 142]}, "b": {"300 K": [620, 422, 226, 51], "600 K": [680, 482, 283, 90], "900 K": [499, 513, 318, 124]}, "c": {"300 K": [583, 385, 191, 135], "600 K": [757, 561, 372, 228], "900 K": [null, 638, 464, 273]}}, "conductivity_over_relaxation_time_1e18_per_ohm_m_s": {"300 K": [0.028, 0.27, 2.7, 23], "600 K": [0.025, 0.25, 2.4, 21], "900 K": [0.025, 0.22, 2.2, 19]}, "conductivity_over_relaxation_time_by_axis_1e18_per_ohm_m_s": {"a": {"300 K": [0.04, 0.4, 4.0, 36], "600 K": [0.037, 0.37, 3.7, 33], "900 K": [0.037, 0.34, 3.3, 30]}, "b": {"300 K": [0.042, 0.41, 4.1, 34], "600 K": [0.036, 0.36, 3.6, 30], "900 K": [0.038, 0.31, 3.1, 26]}, "c": {"300 K": [0.00051, 0.0051, 0.045, 0.38], "600 K": [0.00049, 0.0048, 0.048, 0.66], "900 K": [0.0016, 0.0072, 0.073, 0.97]}}, "undoped_seebeck_coefficient_microvolt_per_K": {"600 K": -202, "900 K": -153}, "undoped_seebeck_coefficient_with_scattering_by_density_of_states_microvolt_per_K": {"600 K": -610, "900 K": -413}, "undoped_seebeck_coefficient_by_axis_microvolt_per_K": {"a": {"600 K": 537, "900 K": 398}, "b": {"600 K": -408, "900 K": -321}, "c": {"600 K": -1000, "900 K": -675}}, "undoped_conductivity_over_relaxation_time_1e18_per_ohm_m_s": {"600 K": 0.00024, "900 K": 0.015}, "undoped_conductivity_over_relaxation_time_by_axis_1e18_per_ohm_m_s": {"a": {"600 K": 0.0002, "900 K": 0.012}, "b": {"600 K": 0.00046, "900 K": 0.028}, "c": {"600 K": 6.6e-05, "900 K": 0.0037}}, "undoped_carriers_of_each_sign_per_cm3": {"600 K": 3900000000000000.0, "900 K": 2.6e+17}, "fermi_level_below_the_valence_band_top_eV": {"300 K": [-0.13, -0.07, 0.0, 0.13], "600 K": [-0.3, -0.18, -0.06, 0.11], "900 K": [-0.49, -0.32, -0.14, 0.09]}, "conductivity_mass_in_electron_masses": {"300 K": [1.0, 1.0, 1.0, 1.2], "600 K": [1.1, 1.1, 1.2, 1.3], "900 K": [1.3, 1.3, 1.3, 1.5]}, "seebeck_mass_in_electron_masses": {"300 K": [2.7, 2.7, 2.6, 1.9], "600 K": [2.2, 2.2, 2.2, 1.8], "900 K": [2.0, 2.0, 2.0, 1.8]}, "highest_power_factor_over_relaxation_time_1e10_W_per_m_K2_s": {"300 K": 15, "600 K": 28, "900 K": 38}, "doping_at_that_power_factor_per_cm3": {"300 K": 2e+20, "600 K": 4e+20, "900 K": 6e+20}, "seebeck_coefficient_at_that_power_factor_microvolt_per_K": {"300 K": 164, "600 K": 174, "900 K": 179}, "gap_of_these_bands_eV": 1.12}, "structure": {"cell": {"a": 8.336, "b": 3.888, "c": 14.179}, "sites": [["Sr", "4c", 0.0754, 0.25, 0.1769], ["Sn", "4c", 0.3278, 0.25, 0.9422], ["S", "4c", 0.2039, 0.25, 0.785], ["S", "4c", 0.3472, 0.25, 0.5047], ["S", "4c", 0.4737, 0.25, 0.1043]], "relaxed_in": "r²SCAN", "starting_structure": "a calculated one from the Materials Project"}, "ground_state": {"method": "r²SCAN", "program": "dft", "energy_above_hull_meV_per_atom": 4, "magnetic_order": "none"}, "notes_on_the_results": {"notes": ["The undoped crystal's own electrons and holes change the coefficient by 10 μV/K or more up to 10¹⁸ per cm³ at 900 K, and the second set's often at heavier doping and lower temperature too. Those values hang on the gap, and on giving electrons and holes the same relaxation time. r²SCAN usually makes a gap too narrow. HSE06 gives these bands a gap of 1.61 eV.", "The bands have a gap of 1.12 eV, against a gap of 1.12 eV without spin–orbit coupling.", "The sums count the calculated bands' states within 1.2 eV of the band edges, with BoltzTraP2's limit on the Fermi function's argument (fd._FD_XMAX) set to 60. For the second set, our script finds the mean squared velocity at each energy in bins of 0.005 meV, on up to eight randomly shifted k-meshes.", "BoltzTraP2 interpolated the bands from 765 k-points that symmetry leaves distinct, and misses further points near the edges by about 1 meV. The crystal's lattice planes lie up to 14.2 Å apart, so each k-point near a band edge was put on a line of 16 across the zone, at right angles to those planes. As a check, the sums were repeated with lines of half as many, and with a Fourier series that is smoother from one line to the next, each time with other random shifts. That changes the given tables of Seebeck coefficients and conductivities by 4% or less, with a coefficient's size taken as at least 86 μV/K and at most 500. Any that it changes by over 5%, or doesn't give, is null, as is an axis's coefficient wherever its conductivity is. So is any mass or power factor that rests on one, or itself changes by over 10%, or whose best doping isn't settled.", "The undoped values hang on the gap, and the coefficient above all on the assumption that electrons and holes have the same relaxation time. At 600 K they hold only for a perfect crystal, since a real one's defects can outnumber so few carriers. At 300 K so few carriers cross the gap that they aren't given.", "The values without an axis are for grains of all orientations side by side. It can conduct under 5% as well along c as it does at best, so the coefficient there is of little use, and a few carriers of the other sign can set it."]}, "run_times": {"this_property": ["r²SCAN+SOC single point with band energies, 6 runs (20 atoms, 24 k-points): from 40 s (bands at 24 k-points) to 14 min (bands at 169 k-points) on 16 vCPUs, summing to 33 min.", "BoltzTraP2, band interpolation and Boltzmann transport, 3 runs (20 atoms, 16 bands): from 20 s (406 irreducible k-points) to 33 s (765 irreducible k-points) on 4 vCPUs (AMD EPYC), summing to 81 s.", "Together these used 9.0 vCPU-hours."]}}